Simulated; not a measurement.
{"formula": "Li2RhOsO6", "space_group": "R3", "property": "relaxed structure and formation energy", "method": {"name": "r²SCAN", "program": "dft", "known_error": "On oxides and halides in our tests, it missed measured formation enthalpies by 0.07 eV per atom and volumes by 1% on average. Its competing phases and elements may have used any of our builds. Put on one zero, their energies agreed within 0.13 meV per atom in nine of ten, but about one magnetic run in fifty ended in another state."}, "notes": ["A learned potential took the relaxation's first steps, and DFT finished it. No distortion of lower symmetry was looked for, except any that an order of spins or orbitals brings, so the crystal may be unstable against one.", "The values with spin–orbit coupling rest on a further run, with no atom moved and the spins started along c. All the others leave it out.", "The hull is built from a list of measured and predicted phases of these elements, in the same method. Most of those were relaxed by a learned potential and then loosely by DFT, which in a few left the potential's cell as it was.", "In our tests the cohesive energies of 22 transition metals missed by 0.4 eV per atom on average, and a compound carries its elements' errors in proportion.", "The states at the Fermi level are averaged over about 0.1 eV.", "A label such as Li1 counts that element's sites, in the structure's order.", "The formation energy is relative to bcc Li, fcc Rh, hcp Os and O₂ molecules.", "Our list of phases has no other structure of this formula, so none was compared.", "Without a U, r²SCAN can turn an insulating oxide or halide with moments into a metal.", "The magnetic orders were compared without spin–orbit coupling, which is strong on Os, and can change which is lowest.", "r²SCAN can give a metal moments that are too large, or that the real one lacks, and can choose the wrong order."], "caution": "Some of these results are doubtful; see the notes after them.", "values": {"formation_energy_eV_per_atom": -1.413, "energy_above_hull_meV_per_atom": 31, "cohesive_energy_eV_per_atom": 4.79, "band_gap_eV": 0.0, "states_at_fermi_level_per_eV_per_atom": 0.3, "unenhanced_sommerfeld_coefficient_mJ_per_K2_per_mol_of_atoms": 0.7, "density_g_per_cm3": 6.95, "volume_Å3_per_atom": 9.63, "magnetic_order": "ferromagnetic", "kind_of_order_is_decided_in_this_method": false, "net_moment_μB_per_formula_unit": 0.73, "formation_energy_with_spin_orbit_eV_per_atom": -1.418, "band_gap_with_spin_orbit_eV": 0.0, "states_at_fermi_level_with_spin_orbit_per_eV_per_atom": 0.36, "dimensions_of_bonding": 3, "is_polar": true, "nearest_neighbours_Å": {"Os–O": 1.88, "Li–O": 1.9, "Rh–O": 1.99}, "neighbours": {"Li1": "6 O (3 at 1.92 and 3 at 2.28 Å) [LiO₆ octahedron, uneven bonds, angles 71 to 111°]", "Li2": "6 O (3 at 1.90 and 3 at 2.31 Å) [LiO₆ octahedron, uneven bonds, angles 75 to 113°]", "Rh": "6 O (3 at 1.99 and 3 at 2.00 Å) [RhO₆ octahedron]", "Os": "6 O (3 at 1.88 and 3 at 1.90 Å) [OsO₆ octahedron]", "O1": "1 Os at 1.88 Å, 2 Li at 1.92 and 2.31 Å and 1 Rh at 2.00 Å", "O2": "1 Os at 1.90 Å, 2 Li at 1.90 and 2.28 Å and 1 Rh at 1.99 Å"}, "shortest_distances_of_other_pairs_Å": {"Li–Os": 2.79, "Li–Rh": 2.8, "Li–Li": 3.64, "Rh–Os": 3.64}, "lowest_mixture_of_other_formulas": [{"formula": "Li5OsO6", "space_group": "C2/m", "share_of_atoms": 0.48, "formation_energy_eV_per_atom": -1.854, "structure_is_from": "the Materials Project"}, {"formula": "Rh2OsO6", "space_group": "P4_2/mnm", "share_of_atoms": 0.36, "formation_energy_eV_per_atom": -1.095, "structure_is_from": "Alexandria"}, {"formula": "OsO4", "space_group": "C2/c", "share_of_atoms": 0.1, "formation_energy_eV_per_atom": -1.023, "structure_is_from": "the Materials Project"}, {"formula": "RhO2", "space_group": "P4_2/mnm", "share_of_atoms": 0.06, "formation_energy_eV_per_atom": -0.956, "structure_is_from": "the Materials Project"}], "energy_above_that_mixture_meV_per_atom": 31}, "structure": {"cell": {"a": 5.015, "c": 13.256}, "sites": [["Li", "3a", 0, 0, 0], ["Li", "3a", 0, 0, 0.4995], ["Rh", "3a", 0, 0, 0.7109], ["Os", "3a", 0, 0, 0.2107], ["O", "9b", 0.0081, 0.369, 0.9563], ["O", "9b", 0.0396, 0.6898, 0.7934]], "relaxed_in": "r²SCAN", "before_relaxation": {"source": "a calculated one from the Alexandria database", "space_group": "R3", "cell": {"a": 5.101, "c": 13.412}, "sites": [["Li", "3a", 0, 0, 0], ["Li", "3a", 0, 0, 0.4994], ["Rh", "3a", 0, 0, 0.7113], ["Os", "3a", 0, 0, 0.2111], ["O", "9b", 0.0087, 0.3702, 0.9567], ["O", "9b", 0.0406, 0.6907, 0.7939]]}}, "notes_on_the_results": {"notes": ["Through its 6 O, Li1 shares a face with 1 Os, edges with 3 Rh, and corners with 6 Li (Li–O–Li 119 to 121°) and 3 Os. Through its 6 O, Li2 shares a face with 1 Rh, edges with 3 Os, and corners with 6 Li (Li–O–Li 119 to 121°) and 3 Rh. Through its 6 O, Rh shares a face with 1 Li, edges with 3 Li, and corners with 3 Li and 6 Os. Through its 6 O, Os shares a face with 1 Li, edges with 3 Li, and corners with 3 Li and 6 Rh.", "The magnetic order is undecided, since the lowest states are too close to rank with confidence.", "It has no gap, as the valence and conduction bands overlap, by at least 0.66 eV.", "With spin–orbit coupling it has no gap, as the valence and conduction bands, of both spins together, overlap by at least 0.51 eV. Without it there is none, as they overlap by at least 0.66 eV. The two overlaps come from different k-points, so a change in them needn't all be the coupling's.", "Spin–orbit coupling takes its largest spin moment from 0.38 to 0.24 μB."]}, "run_times": {"relaxation_and_ground_state": ["The learned potential PET-MAD, first guess at the structure, which DFT may not use (10 atoms): 15 s on 4 vCPUs (Intel Xeon).", "r²SCAN single point, 7 runs (10 atoms): from 11 s (98 k-points, spin-polarised) to 23 s (392 k-points, spin-polarised, light settings) on 4 vCPUs (Intel Xeon), summing to 2.0 min.", "r²SCAN single point, 14 runs (spin-polarised): from 5 s (10 atoms, 8×8×8 k-mesh, light settings) to 2.2 min (20 atoms, 512 k-points) on 16 vCPUs, summing to 8.0 min.", "r²SCAN relaxation, 2 runs (spin-polarised): 28 s (10 atoms, 432 k-points, 6 steps) and 51 s (20 atoms, 512 k-points, 5 steps) on 16 vCPUs.", "r²SCAN single point with band energies, 5 runs (10 atoms, 1,024 k-points, spin-polarised): from 16 s (bands at 391 k-points) to 2.0 min (bands at 672 k-points) on 16 vCPUs, summing to 3.4 min.", "r²SCAN single point with density of states (10 atoms, 6×6×6 k-mesh, 12×12×12 k-mesh for the density of states, spin-polarised): 12 s on 16 vCPUs (Intel Xeon).", "r²SCAN+SOC single point with density of states (10 atoms, 6×6×6 k-mesh, 12×12×12 k-mesh for the density of states): 66 s on 16 vCPUs (Intel Xeon).", "r²SCAN+SOC single point with band energies (10 atoms, 6×6×6 k-mesh, bands at 16 k-points): 21 s on 16 vCPUs (Intel Xeon).", "Together these used 4.0 vCPU-hours."]}}